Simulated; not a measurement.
{"formula": "AgZnIn3", "space_group": "P2_1/m", "property": "Bader charges", "method": {"name": "r²SCAN, with Bader's analysis of the density", "program": "our DFT code", "known_error": "In our tests on over 100 crystals, our DFT code's and VASP's mean charges of an element differed by 0.01 e in the median, and by about 0.3 e at most, in perchlorates, where our DFT code's match a calculation with all the electrons."}, "notes": ["A Bader charge is not an oxidation state: in a salt it's usually smaller, and in an alloy it also counts how the atoms share the space.", "Our own script averages the atoms' charges, and gives any maximum of the density on a bond between two like atoms of a non-metal or metalloid to those atoms.", "Electrons between the atoms, as in an electride, count as an atom's unless the density has a maximum there."], "caution": "The crystal's structure or ground state is in some doubt; see the notes after the results.", "structure": {"cell": {"a": 3.216, "b": 10.245, "c": 6.95, "beta": 98}, "sites": [["Ag", "2e", 0.127, 0.25, 0.0686], ["Zn", "2e", 0.5081, 0.25, 0.7619], ["In", "2e", 0.7936, 0.25, 0.4184], ["In", "4f", -0.0161, 0.5164, 0.2342]], "relaxed_in": "r²SCAN", "starting_structure": "a calculated one from the Alexandria database"}, "values": {"mean_charges_e": {"Ag": -0.29, "Zn": -0.02, "In": 0.1}, "mean_basin_volumes_Å3": {"Ag": 21.2, "Zn": 16.4, "In": 25.3}}, "ground_state": {"method": "r²SCAN", "program": "our DFT code", "energy_above_hull_meV_per_atom": 104, "magnetic_order": "none"}, "notes_on_the_results": {"notes": ["The remaining notes are on the crystal's structure and ground state.", "Started from a learned potential's guess instead, DFT relaxes the crystal into another form, with space group P2_1/m and 23.13 Å³ per atom, which is 12 meV per atom lower, and which the energy above the hull doesn't count."]}, "run_times": {"this_property": ["Our DFT code, r²SCAN single point with Bader charges (10 atoms, 384 k-points): 23 s on 16 vCPUs (Intel Xeon)."]}}